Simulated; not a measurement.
{"formula": "Sc3Al2", "space_group": "P4_2/mnm", "property": "magnetic moments under pressure", "method": {"name": "r²SCAN, from cells of slightly less and more volume with the shape and atoms relaxed, at 0 K", "program": "dft", "known_error": "In our tests of r²SCAN on three strongly magnetic metals, the net moment's fall with pressure was within 12% of the measured one in two of them, but three times too small in YFe₂, and in 29 crystals whose d ln m/d ln V was 1 or more, another meta-GGA found no magnetic order in half, and typically differed by a factor of two in the rest."}, "caution": "The crystal's structure or ground state is in some doubt; see the notes after the results.", "values": {"log_moment_slope_with_log_volume": 0.38, "hydrostatic_bulk_modulus_GPa": 76.5}, "structure": {"cell": {"a": 7.726, "c": 7.105}, "sites": [["Sc", "4d", 0, 0.5, 0.25], ["Sc", "4f", 0.1508, 0.1508, 0], ["Sc", "4g", 0.299, 0.701, 0], ["Al", "8j", 0.3777, 0.3777, 0.2029]], "relaxed_in": "r²SCAN", "starting_structure": "a calculated one from the Alexandria database"}, "ground_state": {"method": "r²SCAN", "program": "dft", "energy_above_hull_meV_per_atom": 32, "magnetic_order": "antiferromagnetic"}, "notes_on_the_results": {"notes": ["With 2% less and more volume (steps of 0.02 in ln V), and the shape and atoms relaxed, in the same magnetic order, the pressure changes by +1.59 and −1.47 GPa, which is a bulk modulus of 76.5 GPa. Each 1% of volume changes a by 0.33% and c by 0.35%.", "The integral of the spin density's size, which is 0.25 μB per atom, changes by −0.79% when squeezed and by +0.72% when stretched, so d ln m/d ln V is 0.38.", "The remaining notes are on the crystal's structure and ground state.", "Learned potentials relaxed some other structures of this formula and put them higher, and DFT didn't calculate them, so one may still be lower.", "DFT often gives a metal weak moments that the real one lacks, so this one's may not be real."]}, "run_times": {"this_property": ["r²SCAN relaxation in a fixed cell, 6 runs (40 atoms, 120 k-points, spin-polarised): from 91 s (1 step) to 5.3 min (2 steps) on 16 vCPUs, summing to 23 min."]}}